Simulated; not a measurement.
{"formula": "SrAgAs", "space_group": "P6_3/mmc", "property": "Bader charges", "method": {"name": "r²SCAN, with Bader's analysis of the density", "program": "our DFT code", "known_error": "In our tests on over 100 crystals, our DFT code's and VASP's mean charges of an element differed by 0.01 e in the median, and by about 0.3 e at most, in perchlorates, where our DFT code's match a calculation with all the electrons."}, "notes": ["A Bader charge is not an oxidation state: in a salt it's usually smaller, and in an alloy it also counts how the atoms share the space.", "Our own script averages the atoms' charges, and gives any maximum of the density on a bond between two like atoms of a non-metal or metalloid to those atoms."], "caution": "The crystal's structure or ground state is in some doubt; see the notes after the results.", "structure": {"cell": {"a": 4.537, "c": 8.381}, "sites": [["Sr", "2a", 0, 0, 0], ["Ag", "2c", "1/3", "2/3", 0.25], ["As", "2d", "1/3", "2/3", 0.75]], "relaxed_in": "r²SCAN", "starting_structure": "a measured one from the Crystallography Open Database"}, "values": {"mean_charges_e": {"Sr": 1.45, "Ag": -0.26, "As": -1.19}, "mean_basin_volumes_Å3": {"Sr": 19.3, "Ag": 24.1, "As": 31.3}}, "ground_state": {"method": "r²SCAN", "program": "our DFT code", "energy_above_hull_meV_per_atom": 0, "magnetic_order": "none"}, "notes_on_the_results": {"notes": ["The remaining notes are on the crystal's structure and ground state.", "Learned potentials relaxed some other structures of this formula and put them higher, and DFT didn't calculate them, so one may still be lower.", "In r²SCAN, a gap as narrow as this crystal's is often half the real one, or less."]}, "run_times": {"this_property": ["Our DFT code, r²SCAN single point with Bader charges (6 atoms, 320 k-points): 4 s on 4 vCPUs (AMD EPYC)."]}}